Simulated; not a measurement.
{"formula": "NaSr2OsO6", "space_group": "P2_1/c", "property": "orbital make-up of the electronic states", "method": {"name": "r²SCAN, with Löwdin's projections of the states", "program": "our DFT code", "known_error": "In our tests on 61 crystals, our DFT code and VASP agreed within 0.05 eV on a centre and 1 point on a share nine times in ten, but another choice of orbitals often changes a share by 10 to 60% of itself, and typically moves a centre by 0.1 eV, or by 0.3 for an early metal's d and 0.7 for a metal's p."}, "notes": ["Our DFT code projects the states on free atoms' orbitals, made orthogonal by Löwdin's method, and our own script averages over energy, so counts and shares are approximate.", "A shell's centre is the mean energy of the middle 80% of its filled states, over all its element's atoms, and its marks are the means around their 10% and 90% points. Its count includes its share of the bonds, so a formally empty shell has one too.", "What a shell has below the lowest energy that is counted, as in the 2s bands of N, O and F, is left out, so its count can be short.", "Energies are from the Fermi level, and states are counted down to −12 eV. A shell may have gaps between its marks, so its centre is a mean and needn't be a level. Weight in a distant band can pull a mark far out, and the centre too.", "Densities of states are of both spins, and are converged to about 5%, except beside narrow peaks and in dips. Those at the Fermi level are averaged over about 0.1 eV, so beside a steep edge they take in its tail.", "The rest of the states lies in shells that aren't named, such as most elements' outer s, or in no orbital, as between the atoms. Most metals' empty p shells aren't projected on, so their neighbours' counts and shares take in part of that weight.", "The empty d shell of Sr is projected on for the shares, and not for the counts.", "The d shell of Sr is wide enough to take in part of the neighbours' states, so its weight at the Fermi level can be too high.", "These states are calculated without spin–orbit coupling, which would split Os 5d.", "The remaining notes are on the crystal's structure and ground state.", "Without a U, r²SCAN can turn an insulating oxide or halide with moments into a metal.", "The magnetic orders were compared without spin–orbit coupling, which is strong on Os, and can change which is lowest.", "r²SCAN can give a metal moments that are too large, or that the real one lacks, and can choose the wrong order."], "caution": "The crystal's structure or ground state is in some doubt; see the notes after the results.", "values": {"filled_shells": {"Os 5d": {"electrons_per_atom": 4.8, "centre_eV": -6.54, "lower_mark_eV": -7.0, "upper_mark_eV": -3.1}, "O 2p": {"electrons_per_atom": 5.0, "centre_eV": -3.5, "lower_mark_eV": -6.6, "upper_mark_eV": -2.0}}, "states_at_the_fermi_level_per_eV_per_atom": 0.2, "mean_states_per_eV_per_atom_in_ranges_from_the_fermi_level": {"−1.5 to 0 eV": 0.067, "−0.3 to 0 eV": 0.3, "0 to 0.3 eV": 0.45, "0 to 1.5 eV": 0.33}, "shares_at_the_fermi_level_percent": {"O 2p": 47, "Os 5d": 45, "Sr 4d": 4, "the rest": 4}, "states_at_the_fermi_level_per_eV_per_atom_of_its_element": {"Sr 4d": 0.042, "Os 5d": 0.88, "O 2p": 0.15}}, "structure": {"cell": {"a": 5.665, "b": 5.828, "c": 9.935, "beta": 125.24}, "sites": [["Na", "2a", 0, 0, 0], ["Sr", "4e", 0.2567, 0.0521, 0.7462], ["Os", "2d", 0.5, 0, 0.5], ["O", "4e", 0.1967, 0.0221, 0.273], ["O", "4e", 0.2635, 0.6801, 0.0371], ["O", "4e", 0.3697, 0.2347, 0.042]], "relaxed_in": "r²SCAN", "starting_structure": "a calculated one from the Open Quantum Materials Database"}, "ground_state": {"method": "r²SCAN", "program": "our DFT code", "energy_above_hull_meV_per_atom": 0, "magnetic_order": "ferromagnetic"}, "notes_on_the_results": {"notes": ["Within 1.5 eV of the Fermi level the density of states, per eV and atom and averaged over about 0.1 eV, is highest (0.70) at +0.40 eV. It stays above half of that from +0.08 to +0.72 eV. Unaveraged, it is under 0.002, as in a gap or a very light band, from about −1.57 to −0.43 eV.", "The remaining notes are on the crystal's structure and ground state.", "Learned potentials relaxed some other structures of this formula and put them higher, and DFT didn't calculate them, so one may still be lower."]}, "run_times": {"this_property": ["Our DFT code, r²SCAN single point with density of states, 2 runs (20 atoms, 210 k-points, 1,056-point k-mesh for the density of states, spin-polarised): 2.5 to 2.7 min each on 16 vCPUs (AMD EPYC).", "Of these, the runs added for the analysis of the shells (methods run: r²SCAN) used 41 vCPU-minutes.", "Of these, the runs added for the analysis of the Fermi level (methods run: r²SCAN) used 43 vCPU-minutes.", "A calculation may also rest on runs that weren't added for it."]}}